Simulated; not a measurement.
{"formula": "La3Pd4P4", "space_group": "Immm", "property": "Bader charges", "method": {"name": "r²SCAN, with Bader's analysis of the density", "program": "our DFT code", "known_error": "In our tests on over 100 crystals, our DFT code's and VASP's mean charges of an element differed by 0.01 e in the median, and by about 0.3 e at most, in perchlorates, where our DFT code's match a calculation with all the electrons."}, "notes": ["Sites are numbered by element in the order of the structure's list, and are given only where an element's atoms differ by 0.05 e or more.", "A Bader charge is not an oxidation state: in a salt it's usually smaller, and in an alloy it also counts how the atoms share the space.", "Our own script averages the atoms' charges, and gives any maximum of the density on a bond between two like atoms of a non-metal or metalloid to those atoms.", "Electrons between the atoms, as in an electride, count as an atom's unless the density has a maximum there."], "structure": {"cell": {"a": 4.201, "b": 4.19, "c": 24.479}, "sites": [["La", "2a", 0, 0, 0], ["La", "4j", 0.5, 0, 0.3504], ["Pd", "4i", 0, 0, 0.2506], ["Pd", "4j", 0.5, 0, 0.0949], ["P", "4i", 0, 0, 0.4528], ["P", "4j", 0.5, 0, 0.1929]], "relaxed_in": "r²SCAN", "starting_structure": "a calculated one from the Alexandria database"}, "values": {"mean_charges_e": {"La": 1.62, "Pd": -0.46, "P": -0.75}, "charges_of_unlike_sites_e": {"Pd1": -0.27, "Pd2": -0.65, "P1": -0.84, "P2": -0.67}, "mean_basin_volumes_Å3": {"La": 20.9, "Pd": 18.9, "P": 19.3}}, "ground_state": {"method": "r²SCAN", "program": "our DFT code", "energy_above_hull_meV_per_atom": 39, "magnetic_order": "none"}, "run_times": {"this_property": ["Our DFT code, r²SCAN single point with Bader charges (11 atoms, 400 k-points): 45 s on 4 vCPUs (AMD EPYC)."]}}